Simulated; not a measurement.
{"series": "Ions by the loss of F from OsOₙF, in the gas", "what_changes": "the number of O ligands, n", "about": "These values are gathered from the members' own records, and the series may have further members that aren't given here. A pair of members is compared in the methods that have both. The methods disagree on it if two put it in opposite orders, each by more than any stated margin, and it's otherwise too close to tell if one is within that margin. Signs are counted likewise. A percentage is null where the mean size is within the margin. Agreement between methods doesn't show that they're right.", "quantities": [{"quantity": "the threshold at 0 K of dissociative attachment, with the electron on what is lost, in eV", "methods_and_checks": ["A threshold is the least energy that an electron has to bring for the parts at rest, with no barrier or resonance calculated, and a negative one means that the step gives out energy. Single points in PySCF, in a triple-zeta basis with diffuse functions (quadruple zeta for CCSD(T)), on ωB97X-D3(BJ) structures, with a shared spin–orbit shift and, unless the value is vertical, zero-point energy. A member may never have been made. Each ion has the lowest form that any start reached. Other isomers weren't searched for, and may lie lower. Thresholds of attachment aren't checked against measurements."], "members": [{"member": "e⁻ + OsF → Os + F⁻", "note": "The spin–orbit shift, which is only rough for a transition metal's ions, is 0.35 eV for this value.", "ωB97M-V": 1.03, "PBE0-D3(BJ)": 1.22, "r²SCAN-D4": 1.53, "B2GP-PLYP-D3(BJ)": 0.97, "CCSD(T)": 0.9}, {"member": "e⁻ + OsOF → OsO + F⁻", "note": "The methods disagree on the spin of OsO: the triplet is lower in B2GP-PLYP-D3(BJ), by up to 0.03 eV. The relaxed OsO is taken as the singlet in every method. The methods disagree on the spin of OsO: the quintet is lower in PBE0-D3(BJ) and r²SCAN-D4, by up to 0.13 eV. The relaxed OsO is taken as the singlet in every method. Its own record has more doubts."}, {"member": "e⁻ + OsO2F → OsO2 + F⁻", "ωB97M-V": 1.68, "PBE0-D3(BJ)": 1.73, "r²SCAN-D4": 1.88, "B2GP-PLYP-D3(BJ)": 1.69, "CCSD(T)": 1.63}, {"member": "e⁻ + OsO3F → OsO3 + F⁻", "ωB97M-V": -0.75, "PBE0-D3(BJ)": -0.45, "r²SCAN-D4": -0.19, "B2GP-PLYP-D3(BJ)": -0.89, "CCSD(T)": -0.81}]}, {"quantity": "the threshold at 0 K of dissociative ionisation, in eV", "methods_and_checks": ["A threshold is the least energy that an electron has to bring for the parts at rest, with no barrier or resonance calculated, and a negative one means that the step gives out energy. Single points in PySCF, in a triple-zeta basis with diffuse functions (quadruple zeta for CCSD(T)), on ωB97X-D3(BJ) structures, with a shared spin–orbit shift and, unless the value is vertical, zero-point energy. A member may never have been made. Each ion has the lowest form that any start reached. Other isomers weren't searched for, and may lie lower. The check that follows covers only the members that are marked as within it. On 16 measured thresholds of dissociative ionisation (of halomethanes, three hydrides and three carbonyls), ωB97M-V is off by a mean of 0.25 eV (2.1%), which passes the limit of 3% that was set beforehand, as do its trends."], "members": [{"member": "e⁻ + OsF → Os⁺ + F + 2 e⁻", "note": "The spin–orbit shift, which is only rough for a transition metal's ions, is 0.37 eV for this value.", "ωB97M-V": 12.9, "PBE0-D3(BJ)": 12.62, "r²SCAN-D4": 13.04, "B2GP-PLYP-D3(BJ)": 12.72, "CCSD(T)": 12.58}, {"member": "e⁻ + OsOF → OsO⁺ + F + 2 e⁻", "note": "The quartet of OsO⁺ lies too close to its sextet to be sure of its spin. The doublet of OsO⁺ lies too close to its sextet to be sure of its spin.", "ωB97M-V": 14.47, "PBE0-D3(BJ)": 14.0, "r²SCAN-D4": 14.04, "B2GP-PLYP-D3(BJ)": 14.34, "CCSD(T)": 14.23}, {"member": "e⁻ + OsO2F → OsO2⁺ + F + 2 e⁻", "note": "In ωB97M-V, OsO2⁺ is a mixture of spins (⟨S²⟩ is 0.90, against 0.75 for a pure doublet), and no energy is corrected for that.", "ωB97M-V": 15.01, "PBE0-D3(BJ)": 14.9, "r²SCAN-D4": 15.01, "B2GP-PLYP-D3(BJ)": 14.82, "CCSD(T)": 14.82}, {"member": "e⁻ + OsO3F → OsO3⁺ + F + 2 e⁻", "note": "In the reference determinant of B2GP-PLYP-D3(BJ), OsO3⁺ is a mixture of spins (⟨S²⟩ is 0.93, against 0.75 for a pure doublet), which makes B2GP-PLYP-D3(BJ) less sure.", "ωB97M-V": 13.95, "PBE0-D3(BJ)": 13.91, "r²SCAN-D4": 13.99, "B2GP-PLYP-D3(BJ)": 13.85, "CCSD(T)": 13.65}], "agreement": {"margin": 0.05, "all methods": {"on_each_member's_sign": {"agree": 4, "disagree": 0}, "on_each_pair's_order": {"agree": 5, "disagree": 0, "too_close_to_tell": 1}}, "PBE0-D3(BJ) against ωB97M-V": {"on_each_member's_sign": {"agree": 4, "disagree": 0}, "on_each_pair's_order": {"agree": 6, "disagree": 0}, "mean_difference": -0.225, "mean_absolute_difference_as_percent_of_the_mean_size": 1.6, "mean_absolute_difference_in_changes_between_members_as_percent_of_their_mean_size": 21.3}, "r²SCAN-D4 against ωB97M-V": {"on_each_member's_sign": {"agree": 4, "disagree": 0}, "on_each_pair's_order": {"agree": 5, "disagree": 0, "too_close_to_tell": 1}, "mean_difference": -0.0625, "mean_absolute_difference_as_percent_of_the_mean_size": 1.1, "mean_absolute_difference_in_changes_between_members_as_percent_of_their_mean_size": 25.5}, "B2GP-PLYP-D3(BJ) against ωB97M-V": {"on_each_member's_sign": {"agree": 4, "disagree": 0}, "on_each_pair's_order": {"agree": 6, "disagree": 0}, "mean_difference": -0.15, "mean_absolute_difference_as_percent_of_the_mean_size": 1.1, "mean_absolute_difference_in_changes_between_members_as_percent_of_their_mean_size": 4.7}, "CCSD(T) against ωB97M-V": {"on_each_member's_sign": {"agree": 4, "disagree": 0}, "on_each_pair's_order": {"agree": 6, "disagree": 0}, "mean_difference": -0.262, "mean_absolute_difference_as_percent_of_the_mean_size": 1.9, "mean_absolute_difference_in_changes_between_members_as_percent_of_their_mean_size": 6.6}}}, {"quantity": "the threshold at 0 K of dissociative attachment, with the electron on what remains, in eV", "methods_and_checks": ["A threshold is the least energy that an electron has to bring for the parts at rest, with no barrier or resonance calculated, and a negative one means that the step gives out energy. Single points in PySCF, in a triple-zeta basis with diffuse functions (quadruple zeta for CCSD(T)), on ωB97X-D3(BJ) structures, with a shared spin–orbit shift and, unless the value is vertical, zero-point energy. A member may never have been made. Each ion has the lowest form that any start reached. Other isomers weren't searched for, and may lie lower. Thresholds of attachment aren't checked against measurements."], "members": [{"member": "e⁻ + OsF → Os⁻ + F", "note": "The spin–orbit shift, which is only rough for a transition metal's ions, is 0.30 eV for this value.", "ωB97M-V": 3.62, "PBE0-D3(BJ)": 3.41, "r²SCAN-D4": 3.65, "B2GP-PLYP-D3(BJ)": 3.43, "CCSD(T)": 3.33}, {"member": "e⁻ + OsOF → OsO⁻ + F", "ωB97M-V": 3.44, "PBE0-D3(BJ)": 3.21, "r²SCAN-D4": 3.1, "B2GP-PLYP-D3(BJ)": 3.41, "CCSD(T)": 3.31}, {"member": "e⁻ + OsO2F → OsO2⁻ + F", "ωB97M-V": 2.04, "PBE0-D3(BJ)": 2.15, "r²SCAN-D4": 2.48, "B2GP-PLYP-D3(BJ)": 2.22, "CCSD(T)": 2.06}, {"member": "e⁻ + OsO3F → OsO3⁻ + F", "ωB97M-V": 0.07, "PBE0-D3(BJ)": 0.3, "r²SCAN-D4": 0.73, "B2GP-PLYP-D3(BJ)": 0.28, "CCSD(T)": 0.22}], "agreement": {"margin": 0.05, "all methods": {"on_each_member's_sign": {"agree": 4, "disagree": 0}, "on_each_pair's_order": {"agree": 5, "disagree": 0, "too_close_to_tell": 1}}, "PBE0-D3(BJ) against ωB97M-V": {"on_each_member's_sign": {"agree": 4, "disagree": 0}, "on_each_pair's_order": {"agree": 6, "disagree": 0}, "mean_difference": -0.025, "mean_absolute_difference_as_percent_of_the_mean_size": 8.5, "mean_absolute_difference_in_changes_between_members_as_percent_of_their_mean_size": 14.1}, "r²SCAN-D4 against ωB97M-V": {"on_each_member's_sign": {"agree": 4, "disagree": 0}, "on_each_pair's_order": {"agree": 6, "disagree": 0}, "mean_difference": 0.197, "mean_absolute_difference_as_percent_of_the_mean_size": 16.0, "mean_absolute_difference_in_changes_between_members_as_percent_of_their_mean_size": 28.3}, "B2GP-PLYP-D3(BJ) against ωB97M-V": {"on_each_member's_sign": {"agree": 4, "disagree": 0}, "on_each_pair's_order": {"agree": 5, "disagree": 0, "too_close_to_tell": 1}, "mean_difference": 0.0425, "mean_absolute_difference_as_percent_of_the_mean_size": 6.7, "mean_absolute_difference_in_changes_between_members_as_percent_of_their_mean_size": 11.7}, "CCSD(T) against ωB97M-V": {"on_each_member's_sign": {"agree": 4, "disagree": 0}, "on_each_pair's_order": {"agree": 5, "disagree": 0, "too_close_to_tell": 1}, "mean_difference": -0.0625, "mean_absolute_difference_as_percent_of_the_mean_size": 6.4, "mean_absolute_difference_in_changes_between_members_as_percent_of_their_mean_size": 12.2}}}]}